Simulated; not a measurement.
{"formula": "VW3(PO4)6", "space_group": "P1", "property": "magnetic ground state among collinear orders", "method": {"name": "r²SCAN+U (U = 1 eV on V and 3 eV on W)", "program": "dft", "known_error": "On oxides and halides with a U in our tests, it told rightly whether a magnet has a net moment or is an antiferromagnet in 158 of 184, missed measured ordered moments by 0.3 μB on average, and gave an order to 10 of 11 that really have none. Its competing phases and elements may have used one too. Put on one zero, their energies agreed within 0.13 meV per atom in nine of ten, but about one magnetic run in fifty ended in another state."}, "notes": ["The moments are spins alone, and a site's is that within a sphere whose radius is about 0.4 of its atom's shortest bond. That holds only a third to three quarters of a 4d or 5d ion's spin.", "A label such as W3 counts that element's sites, in the structure's order.", "The values with spin–orbit coupling rest on a further run, with no atom moved and the spins started along c. All the others leave it out.", "The gap in r²SCAN+U may be too narrow, but a U on Mo or W can also open a gap in a crystal that is really a metal.", "The magnetic orders were compared without spin–orbit coupling, which is strong on W, and can change which is lowest.", "With a U, an order of the d orbitals can distort a crystal far more than it really does."], "caution": "Some of these results are doubtful; see the notes after them.", "values": {"magnetic_order": "ferromagnetic", "kind_of_order_is_decided_in_this_method": false, "net_moment_μB_per_formula_unit": 5.0, "magnetisation_T": 0.12, "site_moments_μB": {"V": 1.54, "W3": 0.45, "W2": 0.44, "W1": 0.45}, "with_spin_orbit": {"sizes_of_spin_moments_μB": {"V": 1.54, "W": 0.43}, "net_spin_moment_μB_per_formula_unit": 4.87}, "without_it_on_the_same_k_points": {"sizes_of_spin_moments_μB": {"V": 1.54, "W": 0.45}, "net_spin_moment_μB_per_formula_unit": 5.0}, "list_of_orders_from_another_structure_or_filling": [{"order": "spins opposed in all of the W–W pairs at 4.66 Å, none of the V–W pairs at 4.70 Å, 1/3 at 5.11 Å and 1/3 of the W–W pairs at 5.12 Å", "energy_meV_per_magnetic_atom": -4.4}, {"order": "spins opposed in all of the W–W pairs at 4.66 Å, none of the V–W pairs at 4.70 Å, 1/3 at 5.11 Å and 2/3 of the W–W pairs at 5.12 Å", "energy_meV_per_magnetic_atom": -3.6}, {"order": "spins opposed in all of the W–W pairs at 4.66 Å, all of the V–W pairs at 4.70 Å, 2/3 at 5.11 Å and 2/3 of the W–W pairs at 5.12 Å", "energy_meV_per_magnetic_atom": -1.8}, {"order": "parallel spins", "energy_meV_per_magnetic_atom": 0}, {"order": "V opposed to W (spins opposed in none of the W–W pairs at 4.66 Å, all of the V–W pairs at 4.70 Å, all at 5.11 Å and none of the W–W pairs at 5.12 Å)", "energy_meV_per_magnetic_atom": 4.5}]}, "structure": {"cell": {"a": 8.567, "b": 8.569, "c": 8.826, "alpha": 61.15, "beta": 89.96, "gamma": 60.05}, "sites": [["V", "1a", 0, 0, 0], ["W", "1a", 0.2885, 0.4285, 0.8613], ["W", "1a", 0.4982, 0.9923, 0.5044], ["W", "1a", 0.7822, 0.437, 0.352], ["P", "1a", 0.1055, 0.5028, 0.1789], ["P", "1a", 0.1741, 0.9303, 0.684], ["P", "1a", 0.3916, 0.9291, 0.1793], ["P", "1a", 0.6177, 0.206, 0.6836], ["P", "1a", 0.6713, 0.2181, 0.1748], ["P", "1a", 0.8925, 0.4948, 0.6825], ["O", "1a", 0.0162, 0.1384, 0.5092], ["O", "1a", 0.0852, 0.4622, 0.7124], ["O", "1a", 0.111, 0.6828, 0.1583], ["O", "1a", 0.1375, 0.4848, 0.0111], ["O", "1a", 0.1663, 0.9378, 0.8491], ["O", "1a", 0.1753, 0.7435, 0.6982], ["O", "1a", 0.199, 0.972, 0.1435], ["O", "1a", 0.2591, 0.2854, 0.3512], ["O", "1a", 0.3648, 0.8993, 0.6519], ["O", "1a", 0.3998, 0.1167, 0.0337], ["O", "1a", 0.4512, 0.8893, 0.366], ["O", "1a", 0.4527, 0.3568, 0.7279], ["O", "1a", 0.4894, 0.3979, 0.0105], ["O", "1a", 0.5504, 0.0883, 0.6494], ["O", "1a", 0.5503, 0.7277, 0.188], ["O", "1a", 0.6228, 0.098, 0.3435], ["O", "1a", 0.6291, 0.3615, 0.5066], ["O", "1a", 0.7283, 0.3412, 0.2187], ["O", "1a", 0.7436, 0.7125, 0.6563], ["O", "1a", 0.7993, 0.0453, 0.8387], ["O", "1a", 0.8287, 0.0585, 0.1488], ["O", "1a", 0.8485, 0.5164, 0.4981], ["O", "1a", 0.8814, 0.3202, 0.8324], ["O", "1a", 0.9124, 0.5365, 0.1855]], "relaxed_in": "r²SCAN+U (U = 1 eV on V and 3 eV on W)", "starting_structure": "a calculated one from the Materials Project"}, "ground_state": {"method": "r²SCAN+U", "program": "dft", "energy_above_hull_meV_per_atom": 3}, "notes_on_the_results": {"notes": ["By their coarse meshes of k-points, the list's energies can be several meV off.", "The runs in the list of orders had another structure, spin state or filling of the orbitals than the ground state, so their energies don't measure the coupling of its spins.", "The crystal's relaxation began in space group R3 with 34 atoms in the primitive cell, and didn't keep that symmetry.", "The magnetic order is undecided, since an order that lay near or below parallel spins in rougher runs has no final run on this structure. The values are for the lowest that has one.", "This is the lowest state found from nine collinear starts. The list's distances and energies, per V or W atom, are from rougher runs with fewer k-points, on the structure to which parallel spins first relaxed. With the two compared states relaxed and with the full k-points, the best other state lies 2.8 meV per V or W atom higher. The list leaves out further states, from −1.8 up.", "Parallel spins gain 32 meV per V or W atom by a distortion that changes the crystal's symmetry, to which an opposed order led.", "Another order, which lay 3.6 meV per V or W atom below parallel spins in the rougher runs, has no final run on this state's structure. So their lead may be smaller.", "The electrons with a U may settle in several states, and this is the lowest that a search found in this cell. The orbitals with a U have less symmetry than the starting structure, and the atoms were free to follow."]}}